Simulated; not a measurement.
{"formula": "CoSb3", "space_group": "Im-3", "property": "phonon spectrum", "method": {"name": "harmonic phonons by finite displacements in r²SCAN", "program": "The DFT code for the forces and phonopy 4.13 for the interpolation, with our own scripts for the force constants and sums", "known_error": "In our tests of r²SCAN on insulators without moments, the highest optical frequency at Γ, without any longitudinal shift, was typically 1.3% from the measured one (91 crystals) and the entropy at 298 K 1.2% (62), with nine in ten within about 6 and 4%, but one soft polar mode was 30% too low."}, "notes": ["The force constants are from frozen waves at 3 distinct wavevectors, on a superlattice that is at least 15 Å across.", "The LO–TO splitting is from Born charges and ε∞ found by perturbation theory with r²SCAN.", "The optical frequencies at Γ are without the shift of the longitudinal modes.", "The sums over the modes are given whether or not the crystal survives to each temperature, and leave out anharmonicity and thermal expansion.", "An instability between the calculated wavevectors could be missed, as could a weak one to a uniform strain.", "The Debye temperature is that of a Debye spectrum with the same mean frequency, and can lie far from the usual one, which rests on the sound waves.", "The dispersion's lines are in the reciprocal axes of the conventional cell, and run from Γ up to the wave that doubles the primitive cell. A point with * is interpolated, which is least sure for the lowest branches, and can make a real mode imaginary. At ζ = 0 the longitudinal modes have their shift for that direction.", "The values leave out spin–orbit coupling."], "caution": "The crystal's structure or ground state is in some doubt; see the notes after the results.", "structure": {"cell": {"a": 9.056}, "sites": [["Co", "8c", 0.25, 0.25, 0.25], ["Sb", "24g", 0, 0.1586, 0.334]], "relaxed_in": "r²SCAN", "starting_structure": "a measured one from the Crystallography Open Database"}, "values": {"has_imaginary_modes": false, "highest_frequency_cm-1": 282, "optical_frequencies_at_gamma_cm-1": [82, 82, 82, 87, 87, 87, 112, 112, 112, 116, 122, 122, 122, 134, 134, 134, 134, 145, 145, 145, 151, 151, 151, 152, 176, 176, 176, 179, 179, 179, 179, 186, 186, 243, 243, 243, 248, 252, 252, 252, 260, 260, 268, 268, 268], "highest_longitudinal_frequency_at_gamma_cm-1": 282, "frequencies_at_zone_boundary_cm-1": {"H": [57, 57, 57, 82, 82, 82, 86, 86, 86, 94, 94, 94, 123, 123, 123, 131, 131, 137, 137, 137, 145, 145, 145, 145, 156, 156, 163, 163, 163, 168, 176, 176, 184, 184, 184, 197, 239, 239, 239, 251, 251, 251, 257, 266, 266, 266, 273, 273], "N": [62, 62, 63, 74, 77, 85, 86, 89, 94, 99, 105, 107, 119, 121, 125, 126, 126, 130, 132, 137, 143, 143, 144, 146, 146, 151, 154, 157, 171, 176, 178, 178, 182, 184, 186, 187, 244, 247, 248, 249, 253, 256, 258, 261, 263, 265, 268, 276]}, "dispersion_cm-1": {"(ζ, 0, 0)": {"ζ = 0": [0, 0, 0, 82, 82, 82, 87, 87, 87, 112, 112, 112, 116, 122, 122, 124, 134, 134, 134, 134, 145, 145, 146, 151, 151, 151, 152, 176, 176, 176, 179, 179, 179, 179, 186, 186, 243, 243, 248, 249, 252, 252, 257, 260, 260, 268, 268, 282], "ζ = 1/2*": [46, 46, 71, 73, 77, 83, 88, 89, 91, 95, 104, 109, 116, 121, 121, 122, 133, 134, 134, 136, 140, 144, 146, 151, 152, 152, 153, 166, 168, 171, 180, 182, 182, 183, 185, 187, 241, 245, 246, 248, 254, 255, 256, 264, 264, 264, 268, 278], "ζ = 1": [57, 57, 57, 82, 82, 82, 86, 86, 86, 94, 94, 94, 123, 123, 123, 131, 131, 137, 137, 137, 145, 145, 145, 145, 156, 156, 163, 163, 163, 168, 176, 176, 184, 184, 184, 197, 239, 239, 239, 251, 251, 251, 257, 266, 266, 266, 273, 273]}, "(ζ, ζ, 0)": {"ζ = 0": [0, 0, 0, 82, 82, 82, 87, 87, 87, 112, 112, 112, 116, 122, 122, 124, 134, 134, 134, 134, 145, 145, 146, 151, 151, 151, 152, 176, 176, 176, 179, 179, 179, 179, 186, 186, 243, 243, 248, 249, 252, 252, 257, 260, 260, 268, 268, 282], "ζ = 1/4*": [34, 41, 60, 77, 78, 82, 84, 88, 88, 104, 107, 110, 118, 121, 121, 123, 134, 135, 138, 138, 140, 144, 147, 147, 148, 153, 154, 163, 171, 177, 178, 179, 182, 184, 185, 186, 244, 245, 248, 249, 252, 255, 258, 258, 261, 267, 268, 280], "ζ = 1/2": [62, 62, 63, 74, 77, 85, 86, 89, 94, 99, 105, 107, 119, 121, 125, 126, 126, 130, 132, 137, 143, 143, 144, 146, 146, 151, 154, 157, 171, 176, 178, 178, 182, 184, 186, 187, 244, 247, 248, 249, 253, 256, 258, 261, 263, 265, 268, 276]}, "(ζ, ζ, ζ)": {"ζ = 0": [0, 0, 0, 82, 82, 82, 87, 87, 87, 112, 112, 112, 116, 122, 122, 124, 134, 134, 134, 134, 145, 145, 146, 151, 151, 151, 152, 176, 176, 176, 179, 179, 179, 179, 186, 186, 243, 243, 248, 249, 252, 252, 257, 260, 260, 268, 268, 282], "ζ = 1/2*": [62, 62, 79, 79, 79, 86, 86, 86, 97, 97, 97, 107, 126, 126, 126, 130, 130, 134, 136, 136, 136, 140, 140, 140, 151, 151, 151, 158, 158, 158, 184, 185, 185, 185, 185, 185, 247, 247, 247, 256, 258, 258, 259, 259, 259, 269, 269, 269], "ζ = 1": [57, 57, 57, 82, 82, 82, 86, 86, 86, 94, 94, 94, 123, 123, 123, 131, 131, 137, 137, 137, 145, 145, 145, 145, 156, 156, 163, 163, 163, 168, 176, 176, 184, 184, 184, 197, 239, 239, 239, 251, 251, 251, 257, 266, 266, 266, 273, 273]}}, "density_of_states": {"bin_width_cm-1": 20, "percent_of_modes": [0, 0, 2, 7, 10, 6, 15, 16, 6, 11, 0, 0, 15, 9, 0]}, "mean_frequency_cm-1": 161, "mean_frequency_by_element_cm-1": {"Co": 237, "Sb": 136}, "debye_temperature_of_the_mean_frequency_K": 309, "widest_gap_cm-1": 42, "branch_groups": [{"branches": 36, "range_cm-1": [0, 197], "kinetic_energy_percent": {"Sb": 95}}, {"branches": 12, "range_cm-1": [239, 282], "kinetic_energy_percent": {"Co": 85, "Sb": 15}}], "zero_point_energy_meV_per_atom": 29.9, "vibrational_free_energy_meV_per_atom": {"50 K": 29, "100 K": 26, "200 K": 6, "298 K": -24, "600 K": -161, "1000 K": -401}, "vibrational_entropy_J_per_K_mol_atoms": {"50 K": 3.4, "100 K": 11.6, "200 K": 25.1, "298 K": 34.3, "600 K": 51.2, "1000 K": 63.8}, "isochoric_heat_capacity_J_per_K_mol_atoms": {"50 K": 7.4, "100 K": 16.2, "200 K": 22.1, "298 K": 23.6, "600 K": 24.6, "1000 K": 24.8}, "isochoric_specific_heat_at_298_K_J_per_g_K": 0.222, "mean_on_site_force_constant_N_per_m": {"Co": 204, "Sb": 148}, "rms_displacement_along_one_axis_at_298_K_Å": {"Co": 0.064, "Sb": 0.073}, "rms_displacement_along_one_axis_at_0_K_Å": {"Co": 0.037, "Sb": 0.034}}, "measured": ["The measured highest zone-centre phonon that isn't an LO mode is 275 cm⁻¹ (quoted by Veithen and Ghosez, arXiv:cond-mat/0406418, 2004).", "A measured frequency includes anharmonicity, which a harmonic one leaves out, and a mode that the measurement doesn't see can lie higher.", "Measured: Debye temperature 307 K (skutterudite).", "Measured: Debye temperature 307 K (skutterudite, 298 K, from elastic constants, 99.5% dense).", "Measured: highest zone-centre phonon 275 cm⁻¹ (skutterudite, highest infrared-active F_u mode, far-infrared spectroscopy).", "Measured: highest zone-centre phonon 275 cm⁻¹ (infrared reflectivity).", "Measured: highest zone-centre phonon 275 cm⁻¹ (skutterudite, infrared-active Fu mode, far-infrared reflection).", "Measured: standard entropy 38.7 cal/(mol K) (298 K)."], "ground_state": {"method": "r²SCAN", "program": "dft", "energy_above_hull_meV_per_atom": 0, "magnetic_order": "none"}, "notes_on_the_results": {"notes": ["The zone's boundary is listed only where a wave doubles the cell. The softest mode there has 90% of its kinetic energy on Sb. Sb moves furthest.", "The remaining notes are on the crystal's structure and ground state.", "In r²SCAN, a gap as narrow as this crystal's is often half the real one, or less."]}, "run_times": {"this_property": ["r²SCAN single point (16 atoms, 6×6×6 k-mesh): 29 s on 4 vCPUs (AMD EPYC).", "r²SCAN single point, 23 runs: from 56 s (16 atoms, 6×6×6 k-mesh) to 4.2 min (32 atoms, 108 k-points) on 16 vCPUs (AMD EPYC), summing to 53 min.", "r²SCAN DFPT permittivity and Born charges with their ground state (16 atoms, 5×5×5 k-mesh, 9×9×9 k-mesh for the density and further k-points of its own for the field's response): 7 s on one H100 GPU.", "phonopy, phonon spectrum and thermal properties from given force constants (16 atoms): 2 s on 4 vCPUs (AMD EPYC).", "phonopy, phonon density of states from given force constants (16 atoms): 1 s on 4 vCPUs (AMD EPYC).", "phonopy, phonon dispersion from given force constants (16 atoms): 2 s on 4 vCPUs (AMD EPYC).", "Together these used 14 vCPU-hours and 7 s of an H100."]}}